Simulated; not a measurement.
{"formula": "CuGeO3", "space_group": "P-1", "property": "altermagnetism and spin splitting", "method": {"name": "r²SCAN+U (U = 3 eV on Cu)", "program": "dft", "known_error": "Its classing of a given order agreed with a second analysis for all 137 antiferromagnets in our tests, so it is as sure as the calculated order and structure."}, "notes": ["These values belong to the calculated collinear order, which may well not be the real one, and another order would have others.", "The remaining notes are on the crystal's structure and ground state.", "In our tests on ten oxides and oxychlorides of divalent Cu, the gap in r²SCAN with a U missed measured ones by 0.4 eV on average, and was from 1.0 too narrow to 0.4 too wide.", "r²SCAN+U can choose the wrong magnetic order, or give one to a crystal that really has none."], "caution": "The crystal's structure or ground state is in some doubt; see the notes after the results.", "values": {"is_altermagnet": false, "largest_spin_moment_within_a_sphere_μB": 0.74}, "structure": {"cell": {"a": 5.114, "b": 6.318, "c": 7.264, "alpha": 86.56, "beta": 76.6, "gamma": 82.1}, "sites": [["Cu", "2i", 0.2452, 0.0915, 0.3994], ["Cu", "2i", 0.25, 0.7203, 0.7646], ["Ge", "2i", 0.2057, 0.61, 0.2875], ["Ge", "2i", 0.274, 0.1976, 0.8951], ["O", "2i", 0.0983, 0.1425, 0.1195], ["O", "2i", 0.0951, 0.4257, 0.7894], ["O", "2i", 0.1237, 0.8032, 0.462], ["O", "2i", 0.3735, 0.3743, 0.3609], ["O", "2i", 0.3775, 1.0044, 0.7218], ["O", "2i", 0.424, 0.7064, 0.0845]], "relaxed_in": "r²SCAN+U (U = 3 eV on Cu)", "starting_structure": "a calculated one from the Alexandria database"}, "ground_state": {"method": "r²SCAN+U", "program": "dft", "energy_above_hull_meV_per_atom": 39, "magnetic_order": "antiferromagnetic", "kind_of_order_is_decided_in_this_method": false}, "notes_on_the_results": {"notes": ["In the calculated order, spins are opposed in all of the Cu1–Cu2 pairs at 2.96 Å and in none at 3.11 Å. An element's sites are numbered as they come in the structure. The real crystal's pattern can be another.", "It isn't an altermagnet, since a translation takes one spin's atoms to the other's, which makes the two spins' bands the same at every k-point. None of the orders that were searched is one.", "The remaining notes are on the crystal's structure and ground state.", "Another structure of this formula, a measured one (COD 1539510) in space group Pmma, lies 20 meV per atom below the crystal.", "The magnetic order is undecided, since the lowest states are too close to rank with confidence."]}}